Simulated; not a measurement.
{"formula": "Sc4ZrAl5", "space_group": "P4/mmm", "property": "orbital make-up of the electronic states", "method": {"name": "r²SCAN, with Löwdin's projections of the states", "program": "our DFT code", "known_error": "In our tests on 61 crystals, our DFT code and VASP agreed within 0.05 eV on a centre and 1 point on a share nine times in ten, but another choice of orbitals often changes a share by 10 to 60% of itself, and typically moves a centre by 0.1 eV, or by 0.3 for an early metal's d and 0.7 for a metal's p."}, "notes": ["Our DFT code projects the states on free atoms' orbitals, made orthogonal by Löwdin's method, and our own script averages over energy, so counts and shares are approximate.", "A shell's centre is the mean energy of the middle 80% of its filled states, over all its element's atoms, and its marks are the means around their 10% and 90% points. Its count includes its share of the bonds, so a formally empty shell has one too.", "Energies are from the Fermi level, and states are counted down to −17 eV. A shell may have gaps between its marks, so its centre is a mean and needn't be a level. Weight in a distant band can pull a mark far out, and the centre too.", "Densities of states are of both spins, and are converged to about 5%, except beside narrow peaks and in dips. Those at the Fermi level are averaged over about 0.1 eV, so beside a steep edge they take in its tail.", "The rest of the states lies in shells that aren't named, such as most elements' outer s, or in no orbital, as between the atoms. Most metals' empty p shells aren't projected on, so their neighbours' counts and shares take in part of that weight.", "The d shell of Sc is wide enough to take in part of the neighbours' states, so its weight in the filled states and at the Fermi level can be too high."], "values": {"filled_shells": {"Sc 3d": {"electrons_per_atom": 2.0, "centre_eV": -2.0, "lower_mark_eV": -5.0, "upper_mark_eV": -0.4}, "Zr 4d": {"electrons_per_atom": 3.3, "centre_eV": -2.23, "lower_mark_eV": -5.3, "upper_mark_eV": -0.5}, "Al 3p": {"electrons_per_atom": 2.3, "centre_eV": -2.9, "lower_mark_eV": -6.0, "upper_mark_eV": -1.2}}, "states_at_the_fermi_level_per_eV_per_atom": 0.49, "mean_states_per_eV_per_atom_in_ranges_from_the_fermi_level": {"−1.5 to 0 eV": 0.45, "−0.3 to 0 eV": 0.37, "0 to 0.3 eV": 0.72, "0 to 1.5 eV": 1.15}, "shares_at_the_fermi_level_percent": {"Sc 3d": 51, "Zr 4d": 23, "Al 3p": 11, "the rest": 14}, "states_at_the_fermi_level_per_eV_per_atom_of_its_element": {"Sc 3d": 0.63, "Zr 4d": 1.16, "Al 3p": 0.11}}, "structure": {"cell": {"a": 3.347, "c": 17.092}, "sites": [["Sc", "2g", 0, 0, 0.2024], ["Sc", "2g", 0, 0, 0.4009], ["Zr", "1a", 0, 0, 0], ["Al", "1d", 0.5, 0.5, 0.5], ["Al", "2h", 0.5, 0.5, 0.1018], ["Al", "2h", 0.5, 0.5, 0.3018]], "relaxed_in": "r²SCAN", "starting_structure": "a calculated one from the Alexandria database"}, "ground_state": {"method": "r²SCAN", "program": "our DFT code", "energy_above_hull_meV_per_atom": 46, "magnetic_order": "none"}, "notes_on_the_results": {"notes": ["Within 1.5 eV of the Fermi level the density of states, per eV and atom and averaged over about 0.1 eV, is highest (1.46) at the upper end of that range. Within 1.5 eV of the Fermi level it is lowest (0.34) at −0.30 eV."]}, "run_times": {"this_property": ["Our DFT code, r²SCAN single point with density of states (10 atoms, 363 k-points, 1,600-point k-mesh for the density of states): 24 s on 16 vCPUs (Intel Xeon)."]}}